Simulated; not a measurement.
{"formula": "CsTa(PO4)2", "space_group": "C2/m", "property": "surface energy and band edges", "of": {"face": "(0 0 1)", "termination": "half a plane of Cs, with O at 1.30 Å beneath it as cut"}, "method": {"name": "r²SCAN on a slab, with HSE06 for the band edges that are marked so", "program": "dft", "known_error": "In our tests on ten faces, ionisation energies were on average 0.4 eV off in HSE06 and 0.8 in r²SCAN, and up to 1.1 and 1.7 too low (MgO), and seven faces' affinities 0.3 and 0.4 eV off on average, and up to 0.9 and 1.2; the surface energy is untested."}, "notes": ["The cut leaves half of one plane on each side, and a face that ends in a whole plane can have very different values.", "The cut breaks 21.8 Cs–O (3.17 to 3.42 Å) bonds per nm², for the two new faces together.", "The slab is bare and stoichiometric. A learned potential (PET-OMat) chose its cut and starting positions, from which r²SCAN relaxed it, with its middle held. A reconstruction may have been missed.", "The values leave out spin–orbit coupling.", "The remaining notes are on the crystal's structure and ground state.", "In a wide-gap oxide of Ti, V, Nb, Ta, Mo or W, the gap in r²SCAN is typically 0 to 15% below the measured edge of absorption, by our tests."], "structure": {"cell": {"a": 8.737, "b": 5.246, "c": 8.879, "beta": 93.39}, "sites": [["Cs", "2a", 0, 0, 0], ["Ta", "2c", 0, 0, 0.5], ["P", "4i", 0.3563, 0, 0.6922], ["O", "4i", 0.2113, 0, 0.5813], ["O", "4i", 0.322, 0, 0.8531], ["O", "8j", 0.0486, 0.2636, 0.3521]], "relaxed_in": "r²SCAN", "starting_structure": "a calculated one from the Materials Project", "slab": {"atoms": 72, "thickness_A": 26.6, "surface_cell": {"a": 5.25, "b": 8.74, "gamma": 90.0}}}, "values": {"surface_energy_J_per_m2": 0.25, "ionisation_energy_eV": 5.82, "electron_affinity_eV": 1.84, "ionisation_energy_hse06_eV": 6.67, "electron_affinity_hse06_eV": 1.56, "gap_at_face_eV": 3.98, "tensile_surface_stress_averaged_over_directions_N_per_m": -0.3, "outer_atoms_move_out_from_slab_middle_A": {"Cs": -0.33}}, "ground_state": {"method": "r²SCAN", "program": "dft", "energy_above_hull_meV_per_atom": 0, "magnetic_order": "none"}, "run_times": {"this_property": ["The learned potential PET-OMat, first guess at the structure, which DFT may not use (12 atoms): 11 s on 4 vCPUs (AMD EPYC).", "The learned potential PET-OMat, screening and relaxations of candidate slabs, 3 runs (at most 128 atoms): from 2.1 min (1 face) to 12 min (12 faces) on 16 vCPUs, summing to 18 min.", "r²SCAN relaxation in a fixed cell, 6 runs (8 k-points, cell with vacuum): from 35 s (48 atoms, 8 steps) to 76 s (72 atoms, 10 steps) on 16 vCPUs (AMD EPYC), summing to 5.0 min.", "r²SCAN single point, 8 runs (cell with vacuum): from 11 s (48 atoms, 3 k-points) to 48 s (72 atoms, 8 k-points) on 16 vCPUs, summing to 3.3 min.", "r²SCAN single point, 4 runs: from 6 s (12 atoms, 64 k-points) to 28 s (48 atoms, 3 k-points, cell with vacuum) on 4 vCPUs (AMD EPYC), summing to 51 s.", "r²SCAN single point with band energies, 3 runs (72 atoms, cell with vacuum): from 58 s (12 k-points, bands at 22 k-points) to 65 s (8 k-points, bands at 22 k-points) on 16 vCPUs (AMD EPYC), summing to 3.0 min.", "r²SCAN single point with band energies, 2 runs (12 atoms, bands at 1 k-point): 5 s (30 k-points) and 5 s (32 k-points) on 4 vCPUs (AMD EPYC).", "HSE06 single point with band energies (12 atoms, 30 k-points, bands at 3 k-points): 13 s on 16 vCPUs (AMD EPYC).", "HSE06 single point, 3 runs (48 atoms, cell with vacuum): from 37 s (3 k-points) to 67 s (6 k-points) on 16 vCPUs (AMD EPYC), summing to 2.7 min.", "Together these used 8.6 vCPU-hours.", "These runs were for 3 cuts of its faces together."]}}